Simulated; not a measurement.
{"formula": "PbMgPuO6", "space_group": "P-31c", "property": "relaxed structure and formation energy", "method": {"name": "r²SCAN", "program": "dft", "known_error": "On compounds of Pa to Cm in our tests, with or without rVV10, it missed over 50 measured formation enthalpies by 0.07 to 0.08 eV per atom and 147 volumes by 2.2% on average."}, "notes": ["A learned potential took the relaxation's first steps, and DFT finished it. No distortion of lower symmetry was looked for, except any that an order of spins or orbitals brings, so the crystal may be unstable against one.", "The values with spin–orbit coupling rest on a further run, with no atom moved and the spins started along c. All the others leave it out. With Pa to Cm we haven't tested the coupling's effect on the formation energy against measurement, and it can differ much between functionals and between programs.", "The hull is built from a list of measured and predicted phases of these elements, in the same method. Most of those were relaxed by a learned potential and then loosely by DFT, which in a few left the potential's cell as it was.", "In our tests the cohesive energies of Th to Cm missed by up to 1 eV per atom.", "Without spin–orbit coupling, which lowers free atoms of Tl, Pb, Bi and Po, the cohesive energy is too high.", "The density takes Pu's mass number as 244.", "The states at the Fermi level are averaged over about 0.1 eV.", "Our list of phases has no other structure of this formula, so none was compared.", "A partly filled 5f shell has several states in r²SCAN, and a calculation can end in one that is up to 0.1 eV per atom above the lowest, with another gap and another ranking of the magnetic orders.", "The moments on plutonium are the spins alone, without the orbital moment, which opposes the spin and is usually as large or larger. The real moments on plutonium, and their order, may be quite different, or they may vanish.", "Plutonium has no stable isotope, so this crystal is radioactive.", "r²SCAN can give a metal moments that are too large, or that the real one lacks, and can choose the wrong order."], "caution": "Some of these results are doubtful; see the notes after them.", "structure": {"cell": {"a": 5.369, "c": 9.644}, "sites": [["Pb", "2b", 0, 0, 0], ["Mg", "2c", "1/3", "2/3", 0.25], ["Pu", "2d", "2/3", "1/3", 0.25], ["O", "12i", 0.012, 0.3617, 0.6374]], "relaxed_in": "r²SCAN", "before_relaxation": {"source": "a calculated one from the Alexandria database", "space_group": "P-31c", "cell": {"a": 5.432, "c": 9.828}, "sites": [["Pb", "2b", 0, 0, 0], ["Mg", "2c", "1/3", "2/3", 0.25], ["Pu", "2d", "2/3", "1/3", 0.25], ["O", "12i", 0.0131, 0.3638, 0.6384]]}}, "values": {"formation_energy_eV_per_atom": -2.082, "energy_above_hull_meV_per_atom": 110, "cohesive_energy_eV_per_atom": 4.84, "band_gap_eV": 0.0, "states_at_fermi_level_per_eV_per_atom": 0.22, "unenhanced_sommerfeld_coefficient_mJ_per_K2_per_mol_of_atoms": 0.51, "density_g_per_cm3": 7.88, "volume_Å3_per_atom": 13.38, "magnetic_order": "antiferromagnetic", "kind_of_order_is_decided_in_this_method": false, "net_moment_μB_per_formula_unit": 0.0, "formation_energy_with_spin_orbit_eV_per_atom": -2.12, "band_gap_with_spin_orbit_eV": 0.0, "states_at_fermi_level_with_spin_orbit_per_eV_per_atom": 0.22, "dimensions_of_bonding": 3, "is_polar": false, "nearest_neighbours_Å": {"Pu–O": 2.0, "Mg–O": 2.09, "Pb–O": 2.33}, "neighbours": {"Pb": "6 O at 2.33 Å [PbO₆ octahedron]", "Mg": "6 O at 2.09 Å [MgO₆ octahedron, angles 79 to 95°]", "Pu": "6 O at 2.00 Å [PuO₆ octahedron, angles 84 to 93°]", "O": "1 Pu at 2.00 Å, 1 Mg at 2.09 Å and 1 Pb at 2.33 Å"}, "shortest_distances_of_other_pairs_Å": {"Mg–Pu": 3.1, "Pb–Mg": 3.93, "Pb–Pu": 3.93}, "lowest_mixture_of_other_formulas": [{"formula": "PbMgO3", "space_group": "R3c", "share_of_atoms": 0.556, "formation_energy_eV_per_atom": -1.792, "structure_is_from": "Alexandria"}, {"formula": "PuO2", "space_group": "Fm-3m", "share_of_atoms": 0.333, "formation_energy_eV_per_atom": -3.581, "structure_is_from": "the Materials Project"}, {"formula": "O2", "space_group": "C2/m", "share_of_atoms": 0.111, "formation_energy_eV_per_atom": -0.028, "structure_is_from": "the Materials Project"}], "energy_above_that_mixture_meV_per_atom": 110}, "notes_on_the_results": {"notes": ["Through its 6 O, Pb shares corners with 6 Mg and 6 Pu. Through its 6 O, Mg shares edges with 3 Pu, and corners with 6 Pb. Through its 6 O, Pu shares edges with 3 Mg, and corners with 6 Pb.", "The formation energy is relative to fcc Pb, hcp Mg, distorted δ-Pu (not its usual form, antiferromagnetic in r²SCAN, unlike the real metal) and O₂ molecules.", "The magnetic order is undecided, since the lowest states are too close to rank with confidence.", "It has no gap, as the valence and conduction bands overlap, by at least 0.49 eV. r²SCAN puts the filled 5f levels of plutonium too high and the empty ones too low, which can close a gap. Such salts are usually insulators, so the real crystal may well have a gap.", "With spin–orbit coupling it has no gap, as the valence and conduction bands overlap by at least 0.39 eV. Without it there is none, as they overlap by at least 0.49 eV. The two overlaps come from different k-points, so a change in them needn't all be the coupling's."]}, "run_times": {"relaxation_and_ground_state": ["The learned potential PET-OMat, first guess at the structure, which DFT may not use (18 atoms): 10 s on 4 vCPUs (AMD EPYC).", "r²SCAN single point, 7 runs (18 atoms): from 20 s (75 k-points, light settings) to 67 s (75 k-points, spin-polarised, light settings) on 4 vCPUs (Intel Xeon), summing to 4.8 min.", "r²SCAN single point, 15 runs (spin-polarised): from 14 s (18 atoms, 75 k-points, light settings) to 2.7 min (36 atoms, 48 k-points, light settings) on 16 vCPUs, summing to 14 min.", "r²SCAN relaxation (18 atoms, 196 k-points, spin-polarised, 6 steps): 42 s on 16 vCPUs (AMD EPYC).", "r²SCAN single point with band energies, 3 runs (36 atoms, 243 k-points, spin-polarised): from 96 s (bands at 24 k-points) to 3.2 min (bands at 102 k-points) on 16 vCPUs (Intel Xeon), summing to 7.2 min.", "r²SCAN single point with density of states (36 atoms, 48 k-points, 384-point k-mesh for the density of states, spin-polarised): 69 s on 16 vCPUs (Intel Xeon).", "r²SCAN+SOC single point with density of states (36 atoms, 48 k-points, 384-point k-mesh for the density of states): 9.8 min on 16 vCPUs (AMD EPYC).", "r²SCAN+SOC single point with band energies (36 atoms, 48 k-points, bands at 10 k-points): 7.5 min on 16 vCPUs (Intel Xeon).", "Together these used 11 vCPU-hours."]}}